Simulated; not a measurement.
{"formula": "ZnCO3", "space_group": "R-3c", "property": "point defect", "of": {"defect": "interstitial Li"}, "method": {"name": "r²SCAN supercell at one k-point, searched from several starting structures in PBEsol, corrected for its size, and set against HSE06's band edges", "program": "VASP 6.6.1, with our DFT code for the band edges and the permittivity, and pydefect 0.10.1 for the correction", "known_error": "This sort of defect wasn't checked systematically, but donors' levels deeper than 0.1 eV were 0.4 eV from measured ones on average, and anion vacancies' 0.6 eV; formation energies were 0.5 eV off for Schottky and Frenkel pairs, nearly all in halides, and a like calculation of neutral oxygen vacancies was 0.8 eV off."}, "notes": ["Charges from +1 to −1 were calculated, in a supercell of 110 atoms whose images lie 10.3 Å apart. There, at one mean-value k-point, away from Γ, VASP relaxed seven defect structures with PBEsol, and then, with r²SCAN, the best at each charge that the defect held. A relaxation stops, often at its first step in the second functional, once it is predicted to gain under 4 meV more in the first or 8 meV in the second, and that gain is counted. One that runs out of steps may have up to 50 meV left. The size correction (after Kumagai and Oba) uses a static permittivity of 8.9 to 10.1 by axis.", "Only its likeliest places were calculated, so a lower one may have been missed. Only the nearest neighbours are listed, so longer bonds may be left out. HSE06 often makes so wide a gap too narrow, by a few tenths of an eV or, in the widest, by over 2 eV, so levels may lie further from one edge or both than is given, and one just inside the true gap may be missed. The edges' error also passes into the formation energies of charged states, and of those with a shallow or localised carrier.", "The remaining notes are on the crystal's structure and ground state.", "The gap in r²SCAN is typically 20 to 30% too narrow, by our tests."], "caution": "Some of these results are doubtful; see the notes after them.", "structure": {"cell": {"a": 4.65, "c": 14.959}, "sites": [["Zn", "6b", 0, 0, 0], ["C", "6a", 0, 0, 0.25], ["O", "18e", 0.2763, 0, 0.25]], "relaxed_in": "r²SCAN", "starting_structure": "a measured one from the Crystallography Open Database"}, "values": {"host_band_gap_eV": 5.83, "stable_charges": [1, 0], "further_charges_may_be_stable": true, "transition_levels": [{"charges": "+1/0", "above_valence_band_eV": 4.48, "below_conduction_band_eV": 1.34}], "formation_energy_with_fermi_level_at_valence_band_top_eV": {"+1": -1.0, "0": 3.48}, "formation_energy_with_fermi_level_in_mid_gap_eV": 1.91, "growth_for_these_energies": {"favours_the_defect": "most", "chemical_potentials_from_elements_at_0_K_eV": {"Li": -2.62}, "in_equilibrium_with": ["elemental C", "solid ZnO from the Materials Project", "solid Li₂CO₃ from the Materials Project"]}, "unpaired_electrons": {"+1": 0, "0": 1}, "capture_of_a_carrier": {"charge_before": 0, "captures": "hole", "zero_phonon_line_eV": 4.48, "relaxation_energy_eV": 2.16, "mean_phonon_energy_meV": 93, "huang_rhys_factor": 23.1, "classical_barrier_to_nonradiative_capture_eV": 0.63, "emission_peak_if_radiative_eV": 2.33, "emission_width_at_300_K_eV": 1.09}}, "ground_state": {"method": "r²SCAN", "program": "our DFT code", "energy_above_hull_meV_per_atom": 0, "magnetic_order": "none"}, "notes_on_the_results": {"notes": ["Aligned by the mean electrostatic potential, HSE06's valence-band top lies 0.97 eV below r²SCAN's, and its conduction-band bottom 0.48 eV above r²SCAN's, whose gap is 4.37 eV with the supercell's settings. Unless it is said below, a deep level stays put while those edges move, so its depth changes by that edge's shift.", "At a charge of +1, it has 3 O at 1.83 Å and 1 C at 1.96 Å. At a charge of 0, with one unpaired electron and 60% of the atoms' spin on one C, it has 6 O at 1.91 to 2.08 Å and 1 C at 1.99 Å. At a charge of −1, it has 6 O at 1.94 to 2.02 Å and 1 C at 2.08 Å, and one Zn atom has moved 1.1 Å towards it.", "From its element at 0 K, whatever else that would form, it costs 2.62 eV less.", "At a charge of 0 the defect can capture a hole from the valence-band top, which frees 4.48 eV. The atoms then move, by 2.6 amu^½ Å in mass-weighted distance, and give 2.16 eV to phonons, so the emission peaks at 2.33 eV. Of that relaxation, 0.40 eV is the correction for the cell's size, mostly for the ions' polarisation beyond it. The motion and its forces are only those within the cell. By the forces that set off that motion, the phonons' mean energy is 93 meV, and so the Huang–Rhys factor is 23. That makes the band 1.06 eV wide at half its height in the cold, and 1.09 eV at 300 K. The two states' parabolas cross 0.63 eV up, which is the classical barrier to capture without light. Any error in HSE06's gap passes into these energies. Stiff modes rule the phonons' mean energy, so the Huang–Rhys factor is a lower bound. The hole is taken from its band's edge, though by this method it first traps itself in this crystal, by 0.37 eV, which would lower the zero-phonon line by as much. In our tests in GaN, this method's emission peaks were 0.15 to 0.9 eV too low.", "At a charge of −1 the defect has more electrons than its kind usually holds. The extra electrons may be trapped on the host's atoms beside it, and no run shows whether they would be lower if trapped far away.", "A charge more negative than 0 would be unusual for this defect, and isn't counted. Whether a charge more negative than 0 is stable isn't known, since that turns on an energy that this method can't give.", "These numbers aren't settled, and are only for information. With the Fermi level at the valence-band top, the formation energy came out at 8.28 eV at a charge of −1. Counted from the valence-band top, the runs put the level (0/−1) at 4.79 eV.", "O₂ is taken as no richer than at 1000 K and 1 bar, and all else is at 0 K. With the Fermi level less than 1.00 eV above the valence-band top its energy is below zero, so it would form until it had pushed the Fermi level back.", "The remaining notes are on the crystal's structure and ground state.", "Learned potentials relaxed some other structures of this formula and put them higher, and DFT didn't calculate them, so one may still be lower."]}, "run_times": {"this_property": ["Our DFT code, r²SCAN single point (10 atoms, 100 k-points): 6 s on 4 vCPUs (AMD EPYC).", "Our DFT code, HSE06 single point with band energies (10 atoms, 4×4×4 k-mesh, bands at 2 k-points): 12 s on 16 vCPUs (AMD EPYC).", "Our DFT code, r²SCAN single point with band energies (10 atoms, 200 k-points, bands at 4 k-points): 6 s on 4 vCPUs (AMD EPYC).", "Our DFT code, r²SCAN DFPT Γ-point phonons, permittivity and Born charges with their ground state (10 atoms, 100 k-points, further k-points of its own for the field's response): 12 s on 16 vCPUs (AMD EPYC).", "pydefect, finite-size charge corrections, 9 runs: 2 s each on 4 vCPUs (AMD EPYC), summing to 18 s.", "Its runs, timed or not, include those on the perfect crystal, and any on an element, but not those behind its hull of competing phases."]}}